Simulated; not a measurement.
{"formula": "Sc5AsP4", "space_group": "I4/m", "property": "band gap", "method": {"name": "HSE06, without phonons or spin–orbit coupling", "program": "dft", "known_error": "In our tests HSE06 closed several narrow gaps, of up to 0.3 eV, and an optical one of 0.75 eV. A zero can also be false where the real crystal has a lower symmetry."}, "values": {"band_gap_eV": 0.0}, "structure": {"cell": {"a": 8.459, "c": 5.35}, "sites": [["Sc", "2a", 0, 0, 0], ["Sc", "8h", 0.1955, 0.3986, 0], ["As", "2b", 0, 0, 0.5], ["P", "8h", 0.1011, 0.7001, 0]], "relaxed_in": "r²SCAN", "starting_structure": "a calculated one from the Alexandria database"}, "ground_state": {"method": "r²SCAN", "program": "dft", "energy_above_hull_meV_per_atom": 4, "band_gap_eV": 0.0, "magnetic_order": "none"}, "run_times": {"this_property": ["HSE06 single point with band energies (10 atoms, 5×5×5 k-mesh, bands at 5 k-points): 2.1 min on 16 vCPUs (AMD EPYC)."]}}